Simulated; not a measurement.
{"formula": "BaPdS2", "space_group": "Cmcm", "property": "point defect", "of": {"defect": "Ba on Pd's site"}, "method": {"name": "r²SCAN+rVV10 supercell at one k-point, searched from several starting structures in PBEsol, corrected for its size, and set against HSE06's band edges", "program": "VASP 6.6.1, with our DFT code for the band edges and the permittivity, and pydefect 0.10.1 for the correction", "known_error": "This sort of defect wasn't checked systematically, but donors' levels deeper than 0.1 eV were 0.4 eV from measured ones on average, and anion vacancies' 0.6 eV; formation energies were 0.5 eV off for Schottky and Frenkel pairs, nearly all in halides, and a like calculation of neutral oxygen vacancies was 0.8 eV off."}, "notes": ["An electron that might trap itself beside it wasn't sought. Only the nearest neighbours are listed, so longer bonds may be left out."], "caution": "Some of these results are doubtful; see the notes after them.", "values": {"host_band_gap_eV": 1.19, "stable_charges": [0], "transition_levels": [], "formation_energy_with_fermi_level_at_valence_band_top_eV": {"0": 2.1}, "formation_energy_with_fermi_level_in_mid_gap_eV": 2.1, "growth_for_these_energies": {"favours_the_defect": "most", "chemical_potentials_from_elements_at_0_K_eV": {"Ba": -4.57, "Pd": -0.61}, "in_equilibrium_with": ["the phases into which the crystal would decompose, in its place", "solid BaS from the Materials Project", "solid PdS from the Materials Project"]}}, "structure": {"cell": {"a": 6.782, "b": 10.663, "c": 5.6}, "sites": [["Ba", "4c", 0, 0.3496, 0.25], ["Pd", "4a", 0, 0, 0], ["S", "8g", 0.2374, 0.0965, 0.25]], "relaxed_in": "r²SCAN+rVV10", "starting_structure": "a calculated one from the Materials Project"}, "ground_state": {"method": "r²SCAN+rVV10", "program": "our DFT code", "energy_above_hull_meV_per_atom": 15, "magnetic_order": "none"}, "notes_on_the_results": {"notes": ["Charges from +2 to −2 were calculated, in a supercell of 48 atoms whose images lie 10.7 Å apart. There, at one mean-value k-point, away from Γ, VASP relaxed 13 defect structures with PBEsol, and then, with r²SCAN+rVV10, the best at each charge that the defect held. A relaxation stops, often at its first step in the second functional, once it is predicted to gain under 4 meV more in the first or 8 meV in the second, and that gain is counted. One that runs out of steps may have up to 50 meV left. The size correction (after Kumagai and Oba) uses a static permittivity of 10 to 27 by axis, from our DFT code's perturbation theory with r²SCAN. That functional gives this crystal a direct gap of only 0.32 eV, so the permittivity is a rough one, from a coarse k-mesh that avoids the points of high symmetry.", "Aligned by the mean electrostatic potential, HSE06's valence-band top lies 0.67 eV below r²SCAN+rVV10's, and its conduction-band bottom 0.24 eV above r²SCAN+rVV10's, whose gap is 0.28 eV with the supercell's settings. Unless it is said below, a deep level stays put while those edges move, so its depth changes by that edge's shift.", "The defect is neutral at every Fermi level, with no level in the gap.", "At a charge of 0, it has 2 Pd at 2.88 to 3.56 Å, 6 S at 2.93 to 3.34 Å and 3 Ba at 3.57 to 3.71 Å, where Pd had 4 S at 2.37 Å and 2 Pd at 2.80 Å, and lies 1.6 Å off the site.", "These energies put the crystal 15 meV per atom above its competing phases of other formulas, which is within the functional's error, so it is taken as level with them, which narrows the chemical potentials' range or fixes them.", "The supercell's shape and volume were held, and the strain around this Ba reaches its images, so the formation energies may be too high or too low.", "The remaining notes are on the crystal's structure and ground state.", "In r²SCAN+rVV10, a gap as narrow as this crystal's is often half the real one, or less."]}, "run_times": {"this_property": ["Our DFT code, r²SCAN single point, 2 runs (8 atoms): 9 s (48 k-points) and 11 s (192 k-points) on 4 vCPUs (AMD EPYC).", "Our DFT code, r²SCAN single point with band energies, 3 runs (8 atoms): from 6 s (105 k-points, bands at 4 k-points) to 20 s (120 k-points, bands at 108 k-points) on 4 vCPUs (AMD EPYC), summing to 37 s.", "Our DFT code, HSE06 single point with band energies (8 atoms, 105 k-points, bands at 1 k-point): 78 s on 16 vCPUs (AMD EPYC).", "Our DFT code, r²SCAN DFPT permittivity and Born charges with their ground state (8 atoms, 48 k-points): 3.3 min on 4 vCPUs (AMD EPYC).", "Our DFT code, r²SCAN DFPT Γ-point phonons with their ground state (8 atoms, 48 k-points): 5.0 min on 16 vCPUs (AMD EPYC).", "pydefect, finite-size charge corrections, 15 runs: 2 to 4 s each on 4 vCPUs (Intel Xeon), summing to 35 s.", "Its runs, timed or not, include those on the perfect crystal, and any on an element, but not those behind its hull of competing phases."]}}